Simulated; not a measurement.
{"formula": "Hf4CuGaC2", "space_group": "P-6m2", "property": "plasma frequency and Fermi velocity", "method": {"name": "r²SCAN", "program": "The DFT code and BoltzTraP2 26.3.1", "known_error": "In our tests on 28 metals, its plasma frequencies missed the measured ones by 13% in the median and were mostly too high, most of all in the magnets Fe and FeSn, at 1.7 and 2.6 times the measured."}, "notes": ["BoltzTraP2 interpolated the bands from 2320 irreducible k-points. The sums over the Fermi surface are at 300 K, without spin–orbit coupling. The plasma frequency is Drude's, unscreened. All electrons are taken to have one mean free path λ, which isn't calculated. Correlations that make electrons heavier are left out."], "structure": {"cell": {"a": 3.267, "c": 13.639}, "sites": [["Hf", "2g", 0, 0, 0.3362], ["Hf", "2h", "1/3", "2/3", 0.1491], ["Cu", "1a", 0, 0, 0], ["Ga", "1d", "1/3", "2/3", 0.5], ["C", "2i", "2/3", "1/3", 0.2458]], "relaxed_in": "r²SCAN", "starting_structure": "a calculated one from the Open Quantum Materials Database"}, "values": {"plasma_frequency_eV": 3.67, "rms_fermi_velocity_1e5_m_per_s": 3.94, "resistivity_times_mean_free_path_1e-16_ohm_m2": 16.2, "lowest_plasma_frequency_eV": 2.29, "highest_plasma_frequency_eV": 4.19, "resistivity_times_mean_free_path_along_best_axis_1e-16_ohm_m2": 12.6, "resistivity_times_mean_free_path_along_worst_axis_1e-16_ohm_m2": 38.2}, "ground_state": {"method": "r²SCAN", "program": "dft", "energy_above_hull_meV_per_atom": 114, "magnetic_order": "none"}, "notes_on_the_results": {"notes": ["The plasma frequency is 4.19 eV in the ab plane and 2.29 along c, with a root mean square of 3.67. On their own k-mesh, these sums have 0.52 states per eV and atom at the Fermi level.", "The resistivity times λ is 12.6 × 10⁻¹⁶ Ω m² in the ab plane and 38.2 along c, with a harmonic mean of 16.2."]}, "run_times": {"this_property": ["r²SCAN single point with band energies, 2 runs (8 atoms, 432 k-points): 29 s (bands at 72 k-points) and 36 s (bands at 132 k-points) on 4 vCPUs (Intel Xeon).", "r²SCAN single point with band energies, 8 runs (8 atoms, 432 k-points): from 15 s (bands at 320 k-points) to 43 s (bands at 924 k-points) on 16 vCPUs, summing to 3.4 min.", "BoltzTraP2, band interpolation and Boltzmann transport, 5 runs (8 atoms, 5 bands): from 3 s (72 irreducible k-points) to 47 s (2,320 irreducible k-points) on 4 vCPUs (AMD EPYC), summing to 67 s.", "Together these used 64 vCPU-minutes."]}}